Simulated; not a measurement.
{"formula": "ZnS", "space_group": "P3m1", "property": "self-trapping of a carrier as a small polaron", "of": {"carrier": "hole"}, "method": {"name": "r²SCAN supercell at one k-point, searched from several distortions in PBEsol, with the carrier's self-interaction avoided by taking its energy from an orbital of the distorted, neutral cell and its forces from a run with a twentieth of it", "program": "VASP 6.6.1, with our DFT code for the permittivities", "known_error": "In 34 cases in oxides and halides, of which only three were free holes, it agreed with measurement on whether a carrier traps itself."}, "notes": ["Only a few of the crystal's bonds and sites were distorted, so a trap elsewhere isn't ruled out.", "The remaining notes are on the crystal's structure and ground state.", "The gap in r²SCAN is typically 20 to 30% too narrow, by our tests."], "caution": "Some of these results are doubtful; see the notes after them.", "structure": {"cell": {"a": 3.81, "c": 24.91}, "sites": [["Zn", "1a", 0, 0, 0], ["Zn", "1a", 0, 0, 0.2504], ["Zn", "1a", 0, 0, 0.6253], ["Zn", "1b", "1/3", "2/3", 0.1251], ["Zn", "1b", "1/3", "2/3", 0.3755], ["Zn", "1b", "1/3", "2/3", 0.7502], ["Zn", "1c", "2/3", "1/3", 0.5004], ["Zn", "1c", "2/3", "1/3", 0.8751], ["S", "1a", 0, 0, 0.0937], ["S", "1a", 0, 0, 0.3442], ["S", "1a", 0, 0, 0.719], ["S", "1b", "1/3", "2/3", 0.2189], ["S", "1b", "1/3", "2/3", 0.4691], ["S", "1b", "1/3", "2/3", 0.8439], ["S", "1c", "2/3", "1/3", 0.594], ["S", "1c", "2/3", "1/3", 0.9688]], "relaxed_in": "r²SCAN", "starting_structure": "a calculated one from the Materials Project"}, "values": {"trapping_energy_eV": 0.0}, "ground_state": {"method": "r²SCAN", "program": "our DFT code", "energy_above_hull_meV_per_atom": 0, "magnetic_order": "none"}, "notes_on_the_results": {"notes": ["The supercell has 112 atoms, and its images lie 10.1 Å apart. In that cell, at one mean-value k-point, away from Γ, VASP relaxed five starting distortions with PBEsol, in which none bound the hole, and then the likeliest of them with r²SCAN. In r²SCAN, at that k-point, the undistorted cell's highest filled orbital is 73% on S and 27% on Zn, counting only what lies within spheres about the atoms.", "No self-trapped hole was found. From the likeliest starting structure it spread too far to count as localised in both functionals, even when the forces that it exerts on the atoms were artificially increased. So the trapping energy is given as 0. A large polaron, wider than the cell, isn't ruled out.", "A starting distortion around a single atom was calculated for S and Zn. A lower state may have been missed, since the starting structures covered two of the eight sites of S and two of the eight sites of Zn. The valence-band top is mixed with Zn's 3d levels, which r²SCAN puts too high. That favours a free hole, so a hole that would trap itself may have been missed.", "Another form of this crystal is 1 meV per atom lower, so this one may be unstable to a distortion that this supercell can't hold."]}, "run_times": {"this_property": ["Our DFT code, r²SCAN single point (16 atoms, 36 k-points): 10 s on 4 vCPUs (AMD EPYC).", "Our DFT code, r²SCAN DFPT Γ-point phonons, permittivity and Born charges with their ground state (16 atoms, 98 k-points, further k-points of its own for the field's response): 89 s on 16 vCPUs (AMD EPYC).", "pydefect, finite-size charge corrections, 2 runs: 4 s each on 4 vCPUs (AMD EPYC)."]}}